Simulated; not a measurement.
{"material": "amorphous Hf₇₆Al₁₂Zr₁₂ oxide", "nominal_atomic_percent": {"Al": 4.08, "Hf": 25.85, "O": 65.99, "Zr": 4.08}, "how_its_cells_were_made": "The learned potential PET-MAD-S 1.6 cooled 6 melts of about 99 atoms (starting temperature 4000 to 4500 K) at 87 to 99 K/ps, with its pressure corrected to DFT's, to 45% of their starting temperature, and then to 300 K in a few ps. VASP, in r²SCAN+rVV10 without spin, then relaxed each glass's atoms and volume at 0 K. Springs kept the hot anions from pairing. So fast a quench leaves more disorder than a real glass has, and the composition may really crystallise or unmix.", "cell": "Number 2 of 6. One cell's values scatter about the glass's.", "atoms_in_the_cell": {"Al": 4, "Hf": 26, "O": 66, "Zr": 4}, "structure": {"method": "A learned potential's quench, last relaxed in r²SCAN+rVV10 by our DFT code.", "cubic_cell_side_angstrom": 10.65, "positions_angstrom": {"Al": [[5.67, 8.42, 9.52], [10.44, 9.83, 3.75], [7.02, 5.97, 2.78], [9.8, 2.14, 8.47]], "Hf": [[7.54, 0.48, 9.45], [0.02, 5.85, 9.03], [9.69, 0.69, 1.27], [3.83, 0.74, 9.31], [7.06, 3.32, 6.88], [1.14, 0.05, 6.73], [6.91, 1.1, 4.04], [5.01, 0.2, 1.63], [7.58, 8.72, 1.42], [1.18, 7.16, 4.61], [10.12, 6.21, 1.4], [10.55, 9.38, 9.56], [4.27, 7.04, 2.74], [5.71, 10.5, 6.84], [8.02, 3.85, 0.22], [5.61, 6.86, 6.0], [1.76, 2.1, 2.95], [0.55, 3.71, 6.21], [1.41, 3.25, 10.41], [8.74, 9.24, 6.25], [4.58, 3.38, 1.82], [7.46, 6.22, 8.78], [3.33, 4.58, 7.7], [2.93, 6.24, 10.65], [8.9, 6.11, 5.75], [3.98, 2.15, 5.58]], "O": [[0.38, 3.16, 4.21], [7.34, 10.34, 5.41], [4.16, 7.48, 9.77], [8.13, 1.97, 7.98], [4.75, 8.77, 6.01], [3.34, 4.49, 9.69], [4.84, 0.35, 4.67], [5.65, 6.06, 4.08], [5.7, 1.91, 2.66], [10.47, 7.57, 10.46], [2.59, 3.22, 1.42], [1.01, 5.29, 0.17], [2.2, 0.83, 5.04], [10.25, 9.47, 7.59], [6.0, 1.75, 6.05], [2.04, 8.87, 6.16], [2.54, 3.47, 6.17], [10.17, 10.49, 5.35], [1.77, 6.99, 8.85], [9.38, 4.31, 1.74], [0.62, 6.27, 2.99], [8.93, 5.63, 10.23], [9.22, 6.7, 7.81], [4.16, 9.11, 2.75], [6.08, 7.41, 2.05], [8.29, 5.34, 4.0], [0.38, 2.25, 1.18], [3.75, 6.37, 6.98], [9.28, 9.54, 2.46], [6.01, 7.37, 8.0], [3.6, 2.99, 3.7], [1.39, 9.0, 3.59], [1.88, 9.87, 8.6], [10.07, 3.51, 9.55], [3.64, 0.75, 7.11], [9.93, 7.93, 5.04], [8.71, 9.75, 10.65], [6.14, 9.89, 0.03], [6.65, 4.46, 1.67], [4.05, 5.42, 1.54], [4.66, 1.87, 0.37], [6.71, 10.2, 2.56], [7.02, 4.27, 9.11], [7.04, 5.42, 6.68], [0.47, 0.53, 2.85], [8.63, 1.62, 2.9], [3.2, 7.26, 4.43], [3.08, 0.59, 2.52], [1.21, 4.52, 8.05], [4.64, 9.52, 8.48], [7.44, 9.78, 7.89], [4.94, 3.7, 6.94], [8.02, 1.84, 0.31], [9.19, 4.07, 6.47], [2.57, 7.58, 1.46], [7.59, 2.92, 4.83], [0.28, 1.89, 7.15], [7.08, 7.57, 10.24], [0.7, 10.2, 0.51], [2.29, 1.98, 9.23], [8.44, 6.97, 2.08], [5.77, 1.1, 8.64], [3.53, 10.13, 0.24], [9.85, 0.74, 9.48], [7.51, 7.66, 5.71], [0.39, 5.72, 5.77]], "Zr": [[9.11, 3.45, 3.6], [3.36, 9.65, 4.59], [3.11, 8.24, 7.91], [2.17, 9.59, 1.65]]}}, "density": {"method": "The volume that VASP's r²SCAN+rVV10 gave after the learned potential's quench.", "known_error": "It was 4% from the measured density (root mean square) in 45 oxide glasses and dense films.", "g_per_cm3": 8.48}, "thermal_conductivity": {"method": "Calculated by the harmonic theory of Allen and Feldman, in r²SCAN+rVV10 without spin, by our plane-wave PAW DFT code. That relaxed the cell's atoms again at its volume, to 0.003 eV/Å, and found its force constants by perturbation theory, at 500 eV and Γ. They were interpolated to 4×4×4 wavevectors, with the long-ranged forces of the Born charges. A mode's diffusivity sums its couplings to the others by the heat flux, and we gave that sum's delta function a Gaussian's standard deviation of 1.2 meV, which is four spacings of the lower half of the modes. The modes have Bose–Einstein statistics, and the structure is frozen at every temperature. Anharmonicity, the long free paths of sound waves, any electrons' heat and a film's interfaces are left out.", "known_error": "It usually reads low, and it failed its check on films. For about 55 bulk oxide glasses at room temperature, it gave a median 0.8 of the measured value, and 0.65 to 1.1 for eight in ten. About a quarter of those were measured as diffusivities, which we multiplied by our own heat capacities. For 19 oxide and nitride films the median was 0.8 too, but that range was 0.5 to 1.6, and it predicted the changes between one laboratory's films no better than assuming none. In–Zn and In–Ga–Zn oxides read 0.45 to 0.75, and no oxide of Hf or Zr could be checked. Other temperatures are nearly unchecked, and the cold values can be much lower still, as Si₃N₄'s was at 100 K.", "at_300_k_w_per_m_k": 0.874, "along_x_y_and_z_at_300_k_w_per_m_k": [0.899, 0.842, 0.88], "by_temperature_w_per_m_k": {"100 K": 0.413, "150 K": 0.581, "200 K": 0.709, "250 K": 0.804, "300 K": 0.874, "400 K": 0.961, "500 K": 1.01, "600 K": 1.04}}, "dielectric_response": {"method": "Perturbation theory in r²SCAN+rVV10 by our DFT code, on a shifted 2×2×2 mesh, with the ions' part from the harmonic modes at Γ. One soft mode can dominate that part in a cell.", "known_error": "These weren't themselves checked against measurements. In 356 oxide cells both constants were a median 2% above those of a method in VASP, whose static constant erred by about 25% against measured oxides. That one was 1.6 to 1.8 times too high for five of nine films with much La or Zr, and only 0.4 to 0.6 of the four highest measured constants, those of Nb₂O₅, SrTa₂O₆, LaLuO₃ and a bismuth borate.", "electronic_dielectric_constant": 4.29, "static_dielectric_constant": 21.1, "mean_born_charges_e": {"Al": 3.04, "Hf": 5.0, "O": -2.46, "Zr": 4.99}}, "run_times": ["r²SCAN+rVV10 relaxation, perturbation theory with a field and Allen–Feldman sums in our DFT code (100 atoms): 715 s on 16 vCPUs (AMD EPYC)."]}